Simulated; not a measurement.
{"formula": "Ti4VN4", "space_group": "I4/m", "property": "magnetic ground state among collinear orders", "method": {"name": "r²SCAN", "program": "dft", "known_error": "On metals of V to Ni other than oxides and halides in our tests, it told rightly whether a magnet has a net moment or is an antiferromagnet in 82 of 96, made strong magnets' net moments 14% too large on average, and gave moments to 13 of 22 that have no magnetic order. Its competing phases and elements may have used any of our builds. Put on one zero, their energies agreed within 0.13 meV per atom in nine of ten, but about one magnetic run in fifty ended in another state."}, "notes": ["The moments are spins alone, and a site's is that within a sphere whose radius is about 0.4 of its atom's shortest bond.", "Moments that are too large can reverse the polarisation's sign, as they do in iron.", "In our tests r²SCAN made most magnetic metals' net moments too large, a few by over half. A weak moment can be several times too large, and even a large one may not be real."], "caution": "Some of these results are doubtful; see the notes after them.", "values": {"magnetic_order": "ferromagnetic", "kind_of_order_is_decided_in_this_method": true, "net_moment_μB_per_formula_unit": 1.37, "magnetisation_T": 0.17, "site_moments_μB": {"Ti": -0.05, "V": 1.22}, "spin_polarisation_at_fermi_level_percent": -36, "list_of_orders": [{"order": "parallel spins", "energy_meV_per_magnetic_atom": 0}, {"order": "spins opposed in all of the V–V pairs at 4.23 Å, half at 5.14 Å and none at 6.62 Å", "energy_meV_per_magnetic_atom": 37}, {"order": "spins opposed in none of the V–V pairs at 4.23 Å, 1/4 at 5.14 Å and half at 6.62 Å", "energy_meV_per_magnetic_atom": 41}, {"order": "spins opposed in none of the V–V pairs at 4.23 Å, half at 5.14 Å and all at 6.62 Å", "energy_meV_per_magnetic_atom": 51}]}, "structure": {"cell": {"a": 6.623, "c": 4.227}, "sites": [["Ti", "8h", 0.1902, 0.3905, 0], ["V", "2a", 0, 0, 0], ["N", "8h", 0.1007, 0.7, 0]], "relaxed_in": "r²SCAN", "starting_structure": "a calculated one from the Alexandria database"}, "ground_state": {"method": "r²SCAN", "program": "dft", "energy_above_hull_meV_per_atom": 25}, "notes_on_the_results": {"notes": ["By their coarse meshes of k-points, the list's energies can be several meV off.", "The polarisation is averaged over about 0.1 eV, and is negative since it favours the minority spin.", "This is the lowest state found from 12 collinear starts. The list's distances and energies, per V, are from rougher runs with fewer k-points, on the structure relaxed from parallel spins. With the two compared states relaxed and with the full k-points, the best other state of short period (spins opposed in all of the pairs at 4.23 Å, half at 5.14 Å and half at 6.62 Å) lies 31 meV per V higher. An order that turns over less often, as with two layers up and two down, or unevenly, as with one spin in four, lies closer to parallel spins, at +17.3 meV per V with the full k-points, but isn't counted as the best other state. The list leaves out further states, from +54 up."]}}